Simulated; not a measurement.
{"material": "α-FeSi₂ on 6H-SiC(0001)", "family": "contacts to silicon carbide", "design": {"semiconductor": "6H-SiC", "face": "(0001)", "contact": "alpha-FeSi2"}, "name": "α-FeSi₂ on 6H-SiC(0001)", "semiconductor": "6H-SiC", "semiconductor_face": "(0001)", "contact": "alpha-FeSi2", "contact_structure": "tetragonal", "contact_space_group": "P4/mmm", "spin": "none, so any magnetic order is left out", "terminating_element": null, "segregated_element": null, "method": "Periodic cells of alternating semiconductor and contact, each with two interfaces and its own orientation of the contact, which takes the strain. The learned potential PET-MAD chose each cell's endings and arrangement. Our DFT code then relaxed all but the semiconductor's middle in r²SCAN (PAW, 480 eV). A barrier joins r²SCAN's Fermi level to the bulk's HSE06 band edges through the electrostatic potential in that middle, with spin–orbit coupling in the valence edge. It is the named face's, and the interface energy is the mean of that face's and the opposite one's. The interface energy is against the bulk semiconductor and the strained contact, whose strain energy is the learned potential's, at the chemical potentials given, which are in the middle of any range that is left free, and against the pure element for any added atoms. That with no reservoir has each cell at the potentials that favour it least, of those that the two crystals allow. A relaxation has settled once its forces are under 0.12 eV/Å and the next step promises under 0.03 eV, or once they are under 0.35 eV/Å and two steps have gained under 0.03 eV.", "check_against_measurements": {"summary": "This method failed its comparison with measurements on such contacts. Against 8 published barriers of cleanly laid or reacted contacts on bare 6H-SiC, it was 0.39 eV off (root mean square), and 0.18 eV too high on average. Seven more, on oxygen-covered 3C-SiC, were 0.71 eV too low. Over all 15, the difference between two contacts was 0.51 eV off, which is worse than the 0.41 eV of predicting none, and had the right sign in only 12 of 23 pairs that differ by 0.2 eV or more. Most compounds, and interface energies, are unchecked. The calculated gaps are 0.11 to 0.14 eV under the measured ones in Hara's thesis (Kyoto University). So these values are this method's, and aren't known to be a real contact's.", "properties": {}}, "notes": ["on this polar face the barrier is rough, as the potential's slope in the semiconductor's middle is followed in a straight line to the face", "every interface is clean and at 0 K; the search lets the outer 3 to 4 Å of each crystal mix, which for a reactive metal can take up most or all of the contact, as that may be only 11 Å thick", "the search is short and can miss the lowest arrangement, and the barriers have no image lowering or band bending", "the k-mesh is shifted to leave out the zone's centre, so states at a band's very edge aren't sampled; a negative barrier means that the Fermi level lies in the band, and its size is rough", "VASP supplied the band edges' small steps from the k-mesh to the true extrema, and the spin–orbit shift", "the search could add or remove outer atoms, so the element that meets the contact needn't be the one that usually ends this face"], "electron_barrier_eV": 0.7, "hole_barrier_eV": 2.21, "hse06_band_gap_eV": 2.91, "interface_energy_J_per_m2": 1.36, "interface_energy_with_no_reservoir_J_per_m2": 1.46, "values_are": "means over the cells", "cells_without_a_result": 0, "barrier_standard_error_eV": 0.27, "barrier_standard_error_is": "from these cells' scatter", "chemical_potentials_against_the_elements_eV": {"Si": -0.16, "C": -0.55, "Fe": -0.32}, "cells": [{"contact_face": "(001)", "contact_strains_percent": [0.3, -0.7], "area_angstrom2": 57.4, "formula": "C56Fe26Si103", "electron_barrier_eV": 0.46, "hole_barrier_eV": 2.45, "interface_energy_J_per_m2": 1.4, "rough_electron_barrier_at_the_opposite_face_eV": 0.81, "k_mesh": [6, 4, 1], "largest_force_eV_per_angstrom": 0.063, "relaxation_settled": true, "thickest_mixed_layer_angstrom": 0.0, "contact_atoms": 66, "contact_atoms_over_3.6_angstrom_from_the_semiconductors": 40, "structure_from_the_learned_potential": {"lattice_angstrom": [[0.0, 5.329, 0.0], [-10.768, -2.664, 0.0], [-4.04, -2.96, 35.709]], "species": ["Si", "Si", "Si", "Si", "Si", "Si", "Si", "Si", "Fe", "Fe", "Fe", "Fe", "Fe", "Fe", "Fe", "Fe", "Si", "Si", "Si", "Si", "Si", "Si", "Si", "C", "C", "C", "C", "C", "C", "C", "Si", "Si", "Si", "Si", "Si", "Si", "Si", "C", "C", "C", "C", "C", "C", "C", "Si", "Si", "Si", "Si", "Si", "Si", "Si", "C", "C", "C", "C", "C", "C", "C", "Si", "Si", "Si", "Si", "Si", "Si", "Si", "C", "C", "C", "C", "C", "C", "C", "Si", "Si", "Si", "Si", "Si", "Si", "Si", "C", "C", "C", "C", "C", "C", "C", "Si", "Si", "Si", "Si", "Si", "Si", "Si", "C", "C", "C", "C", "C", "C", "C", "Si", "Si", "Si", "Si", "Si", "Si", "Si", "C", "C", "C", "C", "C", "C", "C", "Si", "Si", "Si", "Si", "Si", "Si", "Si", "C", "C", "C", "C", "C", "C", "C", "Si", "Si", "Si", "Si", "Si", "Si", "Si", "Fe", "Fe", "Si", "Si", "Si", "Si", "Si", "Si", "Si", "Si", "Fe", "Fe", "Fe", "Fe", "Fe", "Fe", "Fe", "Fe", "Si", "Si", "Si", "Si", "Si", "Si", "Si", "Si", "Si", "Si", "Si", "Si", "Si", "Si", "Si", "Si", "Fe", "Fe", "Fe", "Fe", "Fe", "Fe", "Fe", "Fe", "Si", "Si", "Si", "Si", "Si", "Si", "Si", "Si"], "cartesian_positions_angstrom": [[-7.489, -0.894, -12.556], [-4.812, -0.893, -12.554], [-10.201, -0.895, -12.526], [-2.102, 4.435, -12.524], [-2.082, 1.774, -12.5], [-10.221, 1.774, -12.5], [-7.517, 1.775, -12.464], [-4.786, 1.775, -12.464], [-3.431, 0.402, -11.22], [-8.874, 0.401, -11.222], [-8.876, -2.184, -11.205], [-3.428, 3.145, -11.205], [-6.153, 0.402, -11.176], [-6.152, 3.15, -11.168], [-0.771, 0.441, -11.102], [-0.764, 3.105, -11.1], [-7.564, -0.884, -9.805], [-4.742, -0.885, -9.805], [-10.336, -0.899, -9.744], [-9.786, 1.759, -9.745], [-2.52, 1.762, -9.745], [-1.969, 4.43, -9.745], [-6.147, 1.772, -9.562], [-7.668, -0.886, -7.895], [-4.64, -0.886, -7.895], [-9.315, 1.767, -7.884], [-2.993, 1.767, -7.884], [-10.695, -0.894, -7.868], [-1.613, 4.436, -7.868], [-6.153, 1.765, -7.773], [-4.565, 2.673, -7.258], [-7.744, 2.672, -7.26], [-1.491, 2.67, -7.235], [-0.049, 0.006, -7.235], [-3.103, 0.005, -7.227], [-9.206, 0.005, -7.227], [-6.154, -0.03, -7.2], [-9.22, 0.003, -5.342], [-6.155, -0.011, -5.329], [-7.708, 2.664, -5.363], [-3.089, 0.003, -5.342], [-4.6, 2.665, -5.362], [-0.018, 0.002, -5.347], [-1.522, 2.666, -5.347], [0.006, 1.777, -4.713], [-7.695, -0.892, -4.709], [-9.24, 1.778, -4.717], [-4.613, -0.892, -4.709], [-6.154, 1.778, -4.726], [-1.546, 4.442, -4.713], [-3.068, 1.778, -4.717], [0.0, 1.776, -2.831], [-7.692, -0.888, -2.831], [-9.23, 1.776, -2.831], [-4.615, -0.888, -2.831], [-6.153, 1.776, -2.831], [-1.538, 4.441, -2.831], [-3.077, 1.776, -2.831], [-1.538, 0.888, -2.204], [-9.23, -1.776, -2.204], [0.0, 3.553, -2.204], [-6.153, 3.553, -2.204], [-7.692, 0.888, -2.204], [-3.077, 3.553, -2.204], [-4.615, 0.888, -2.204], [-1.538, 0.888, -0.317], [-9.23, -1.776, -0.317], [0.0, 3.553, -0.317], [-6.153, 3.553, -0.317], [-7.692, 0.888, -0.317], [-3.077, 3.553, -0.317], [-4.615, 0.888, -0.317], [-9.23, 0.0, 0.314], [-6.153, 0.0, 0.314], [-7.692, 2.664, 0.314], [-3.077, 0.0, 0.314], [-4.615, 2.664, 0.314], [0.0, 0.0, 0.314], [-1.538, 2.664, 0.314], [-9.23, 0.0, 2.206], [-6.153, 0.0, 2.206], [-7.692, 2.664, 2.206], [-3.077, 0.0, 2.206], [-4.615, 2.664, 2.206], [0.0, 0.0, 2.206], [-1.538, 2.664, 2.206], [-1.538, 0.888, 2.831], [-9.23, -1.776, 2.831], [0.0, 3.553, 2.831], [-6.153, 3.553, 2.831], [-7.692, 0.888, 2.831], [-3.077, 3.553, 2.831], [-4.615, 0.888, 2.831], [-1.536, 0.884, 4.73], [-9.234, -1.778, 4.727], [-0.002, 3.549, 4.73], [-6.153, 3.56, 4.722], [-7.695, 0.892, 4.72], [-3.073, 3.552, 4.727], [-4.612, 0.892, 4.72], [-0.002, 1.774, 5.359], [-7.699, -0.884, 5.336], [-9.235, 1.774, 5.346], [-4.608, -0.883, 5.336], [-6.154, 1.781, 5.324], [-1.536, 4.438, 5.358], [-3.071, 1.774, 5.345], [-6.153, 1.785, 7.213], [-7.703, -0.879, 7.236], [-4.604, -0.879, 7.235], [-3.073, 1.774, 7.247], [-9.232, 1.774, 7.249], [-1.531, 4.438, 7.268], [-0.008, 1.773, 7.268], [-4.612, 2.669, 7.822], [-7.694, 2.67, 7.822], [-6.153, 0.006, 7.816], [-9.247, 0.002, 7.884], [-3.06, 0.003, 7.883], [-1.545, 2.662, 7.893], [-10.762, 2.662, 7.893], [-4.612, 2.641, 9.691], [-7.7, 2.641, 9.692], [-6.155, -0.008, 9.719], [-10.753, 2.645, 9.811], [-1.558, 2.645, 9.812], [-3.047, -0.011, 9.823], [-9.264, -0.011, 9.826], [-6.154, 1.737, 10.271], [-7.694, -0.884, 10.316], [-4.615, -0.884, 10.315], [-9.207, 1.768, 10.423], [-3.102, 1.767, 10.423], [-1.483, 4.397, 10.475], [-0.06, 1.732, 10.476], [-4.794, 2.806, 11.786], [-7.51, 2.804, 11.788], [-0.867, 4.196, 12.838], [-0.661, 1.53, 12.839], [-3.412, 1.494, 12.966], [-8.885, 1.491, 12.973], [-6.151, 1.407, 13.022], [-6.152, -1.151, 13.029], [-3.504, 4.159, 13.034], [-8.795, -1.171, 13.038], [-2.102, 0.175, 14.317], [-10.198, 0.176, 14.319], [-2.07, 2.83, 14.366], [-10.229, -2.499, 14.368], [-4.788, 2.806, 14.426], [-7.513, 2.806, 14.429], [-4.794, 0.153, 14.484], [-7.506, 0.154, 14.486], [-0.765, 1.501, 15.738], [-0.765, 4.166, 15.739], [-3.425, 4.149, 15.748], [-8.872, -1.179, 15.751], [-3.431, 1.503, 15.76], [-8.866, 1.502, 15.765], [-6.148, -1.197, 15.782], [-6.148, 1.503, 15.794], [-8.851, -1.183, 18.092], [-0.768, 1.484, 18.084], [-3.449, 1.484, 18.091], [-6.154, 1.485, 18.109], [-8.853, 1.484, 18.097], [-0.767, 4.149, 18.086], [-3.447, 4.146, 18.088], [-6.152, -1.186, 18.104], [-10.192, 0.148, 19.472], [-2.111, 2.814, 19.47], [-4.802, 2.815, 19.475], [-7.499, 2.817, 19.484], [-10.193, -2.51, 19.468], [-2.112, 0.153, 19.475], [-4.802, 0.15, 19.467], [-7.499, 0.148, 19.474], [-8.847, -1.179, 20.878], [-0.767, 1.486, 20.878], [-3.462, 1.485, 20.861], [-6.142, 1.483, 20.849], [-8.847, 1.484, 20.839], [-0.768, 4.149, 20.838], [-3.464, 4.15, 20.848], [-6.144, -1.178, 20.861]]}, "structure_relaxed_in_r2scan": {"lattice_angstrom": [[0.0, 5.329, 0.0], [-10.768, -2.664, 0.0], [-4.037, -2.936, 35.756]], "species": ["Si", "Si", "Si", "Si", "Si", "Si", "Si", "Si", "Fe", "Fe", "Fe", "Fe", "Fe", "Fe", "Fe", "Fe", "Si", "Si", "Si", "Si", "Si", "Si", "Si", "C", "C", "C", "C", "C", "C", "C", "Si", "Si", "Si", "Si", "Si", "Si", "Si", "C", "C", "C", "C", "C", "C", "C", "Si", "Si", "Si", "Si", "Si", "Si", "Si", "C", "C", "C", "C", "C", "C", "C", "Si", "Si", "Si", "Si", "Si", "Si", "Si", "C", "C", "C", "C", "C", "C", "C", "Si", "Si", "Si", "Si", "Si", "Si", "Si", "C", "C", "C", "C", "C", "C", "C", "Si", "Si", "Si", "Si", "Si", "Si", "Si", "C", "C", "C", "C", "C", "C", "C", "Si", "Si", "Si", "Si", "Si", "Si", "Si", "C", "C", "C", "C", "C", "C", "C", "Si", "Si", "Si", "Si", "Si", "Si", "Si", "C", "C", "C", "C", "C", "C", "C", "Si", "Si", "Si", "Si", "Si", "Si", "Si", "Fe", "Fe", "Si", "Si", "Si", "Si", "Si", "Si", "Si", "Si", "Fe", "Fe", "Fe", "Fe", "Fe", "Fe", "Fe", "Fe", "Si", "Si", "Si", "Si", "Si", "Si", "Si", "Si", "Si", "Si", "Si", "Si", "Si", "Si", "Si", "Si", "Fe", "Fe", "Fe", "Fe", "Fe", "Fe", "Fe", "Fe", "Si", "Si", "Si", "Si", "Si", "Si", "Si", "Si"], "cartesian_positions_angstrom": [[-7.496, -0.901, -12.558], [-4.81, -0.901, -12.558], [-10.21, -0.902, -12.54], [-2.095, 4.426, -12.54], [-2.093, 1.764, -12.522], [-10.213, 1.764, -12.522], [-7.515, 1.766, -12.491], [-4.792, 1.766, -12.49], [-3.423, 0.392, -11.236], [-8.882, 0.392, -11.237], [-8.882, -2.194, -11.231], [-3.424, 3.135, -11.231], [-6.153, 0.389, -11.19], [-6.154, 3.143, -11.183], [-0.768, 0.428, -11.112], [-0.77, 3.093, -11.108], [-7.575, -0.888, -9.81], [-4.732, -0.888, -9.81], [-10.343, -0.906, -9.754], [-9.801, 1.756, -9.759], [-2.506, 1.756, -9.759], [-1.963, 4.426, -9.754], [-6.153, 1.762, -9.582], [-7.671, -0.877, -7.89], [-4.635, -0.877, -7.89], [-9.317, 1.772, -7.887], [-2.99, 1.773, -7.887], [-10.696, -0.888, -7.867], [-1.61, 4.441, -7.867], [-6.153, 1.77, -7.782], [-4.564, 2.682, -7.267], [-7.743, 2.682, -7.268], [-1.493, 2.675, -7.235], [-0.045, 0.011, -7.235], [-3.098, 0.01, -7.229], [-9.209, 0.01, -7.229], [-6.153, -0.026, -7.21], [-9.218, 0.005, -5.338], [-6.153, -0.01, -5.33], [-7.708, 2.664, -5.361], [-3.089, 0.005, -5.337], [-4.598, 2.664, -5.361], [-0.018, 0.005, -5.341], [-1.52, 2.669, -5.341], [0.007, 1.78, -4.716], [-7.693, -0.89, -4.714], [-9.238, 1.778, -4.72], [-4.614, -0.89, -4.714], [-6.153, 1.777, -4.732], [-1.545, 4.444, -4.716], [-3.068, 1.779, -4.72], [0.0, 1.776, -2.831], [-7.692, -0.888, -2.831], [-9.23, 1.776, -2.831], [-4.615, -0.888, -2.831], [-6.153, 1.776, -2.831], [-1.538, 4.441, -2.831], [-3.077, 1.776, -2.831], [-1.538, 0.888, -2.204], [-9.23, -1.776, -2.204], [0.0, 3.553, -2.204], [-6.153, 3.553, -2.204], [-7.692, 0.888, -2.204], [-3.077, 3.553, -2.204], [-4.615, 0.888, -2.204], [-1.538, 0.888, -0.317], [-9.23, -1.776, -0.317], [0.0, 3.553, -0.317], [-6.153, 3.553, -0.317], [-7.692, 0.888, -0.317], [-3.077, 3.553, -0.317], [-4.615, 0.888, -0.317], [-9.23, 0.0, 0.314], [-6.153, 0.0, 0.314], [-7.692, 2.664, 0.314], [-3.077, 0.0, 0.314], [-4.615, 2.664, 0.314], [0.0, 0.0, 0.314], [-1.538, 2.664, 0.314], [-9.23, 0.0, 2.206], [-6.153, 0.0, 2.206], [-7.692, 2.664, 2.206], [-3.077, 0.0, 2.206], [-4.615, 2.664, 2.206], [0.0, 0.0, 2.206], [-1.538, 2.664, 2.206], [-1.538, 0.888, 2.831], [-9.23, -1.776, 2.831], [0.0, 3.553, 2.831], [-6.153, 3.553, 2.831], [-7.692, 0.888, 2.831], [-3.077, 3.553, 2.831], [-4.615, 0.888, 2.831], [-1.537, 0.884, 4.724], [-9.233, -1.778, 4.722], [-0.001, 3.549, 4.724], [-6.153, 3.556, 4.719], [-7.694, 0.889, 4.718], [-3.073, 3.551, 4.723], [-4.612, 0.889, 4.718], [-0.002, 1.774, 5.355], [-7.697, -0.887, 5.34], [-9.234, 1.774, 5.347], [-4.609, -0.887, 5.34], [-6.153, 1.778, 5.332], [-1.535, 4.438, 5.355], [-3.072, 1.774, 5.347], [-6.153, 1.779, 7.216], [-7.7, -0.887, 7.232], [-4.605, -0.887, 7.233], [-3.073, 1.772, 7.239], [-9.232, 1.772, 7.238], [-1.531, 4.437, 7.252], [-0.007, 1.772, 7.251], [-4.611, 2.661, 7.843], [-7.694, 2.662, 7.842], [-6.152, -0.001, 7.83], [-9.246, -0.001, 7.881], [-3.059, -0.001, 7.881], [-1.543, 2.662, 7.891], [-10.761, 2.662, 7.891], [-4.6, 2.64, 9.709], [-7.703, 2.64, 9.709], [-6.152, -0.016, 9.728], [-10.752, 2.647, 9.792], [-1.551, 2.647, 9.792], [-3.038, -0.015, 9.8], [-9.266, -0.014, 9.799], [-6.152, 1.737, 10.293], [-7.708, -0.881, 10.332], [-4.596, -0.882, 10.332], [-9.225, 1.755, 10.43], [-3.078, 1.755, 10.432], [-1.478, 4.398, 10.48], [-0.056, 1.734, 10.48], [-4.759, 2.794, 11.789], [-7.546, 2.794, 11.788], [-0.845, 4.202, 12.859], [-0.693, 1.536, 12.857], [-3.36, 1.491, 12.944], [-8.943, 1.492, 12.946], [-6.153, 1.449, 13.025], [-6.153, -1.172, 13.02], [-3.502, 4.171, 13.025], [-8.806, -1.159, 13.022], [-2.137, 0.166, 14.35], [-10.171, 0.166, 14.347], [-2.065, 2.828, 14.353], [-10.242, -2.502, 14.353], [-4.788, 2.814, 14.424], [-7.519, 2.814, 14.423], [-4.809, 0.161, 14.451], [-7.498, 0.161, 14.45], [-0.772, 1.494, 15.747], [-0.766, 4.158, 15.746], [-3.438, 4.149, 15.759], [-8.868, -1.179, 15.76], [-3.44, 1.5, 15.765], [-8.866, 1.499, 15.764], [-6.154, -1.183, 15.774], [-6.154, 1.494, 15.786], [-8.85, -1.174, 18.103], [-0.77, 1.492, 18.097], [-3.452, 1.492, 18.103], [-6.156, 1.491, 18.114], [-8.851, 1.492, 18.105], [-0.768, 4.156, 18.096], [-3.45, 4.155, 18.102], [-6.153, -1.175, 18.108], [-10.191, 0.157, 19.49], [-2.112, 2.823, 19.485], [-4.806, 2.824, 19.482], [-7.5, 2.825, 19.491], [-10.192, -2.503, 19.482], [-2.113, 0.161, 19.494], [-4.804, 0.159, 19.481], [-7.5, 0.158, 19.49], [-8.85, -1.173, 20.906], [-0.766, 1.492, 20.904], [-3.462, 1.492, 20.888], [-6.143, 1.49, 20.878], [-8.848, 1.492, 20.87], [-0.767, 4.156, 20.869], [-3.466, 4.155, 20.878], [-6.148, -1.172, 20.888]]}}, {"contact_face": "(001)", "contact_strains_percent": [-0.7, -4.5], "area_angstrom2": 41.0, "formula": "C45Fe18Si79", "electron_barrier_eV": 1.24, "hole_barrier_eV": 1.66, "interface_energy_J_per_m2": 1.24, "rough_electron_barrier_at_the_opposite_face_eV": 1.12, "k_mesh": [6, 4, 1], "largest_force_eV_per_angstrom": 0.08, "relaxation_settled": true, "thickest_mixed_layer_angstrom": 0.0, "contact_atoms": 52, "contact_atoms_over_3.6_angstrom_from_the_semiconductors": 40, "structure_from_the_learned_potential": {"lattice_angstrom": [[0.0, 5.329, 0.0], [-7.692, -2.664, 0.0], [-0.002, 0.832, 38.105]], "species": ["Si", "Si", "Si", "Si", "Si", "Si", "Fe", "Fe", "Fe", "Fe", "Fe", "Fe", "Si", "Si", "Si", "Si", "Si", "C", "C", "C", "C", "C", "Si", "Si", "Si", "Si", "Si", "C", "C", "C", "C", "C", "Si", "Si", "Si", "Si", "Si", "C", "C", "C", "C", "C", "Si", "Si", "Si", "Si", "Si", "C", "C", "C", "C", "C", "Si", "Si", "Si", "Si", "Si", "C", "C", "C", "C", "C", "Si", "Si", "Si", "Si", "Si", "C", "C", "C", "C", "C", "Si", "Si", "Si", "Si", "Si", "C", "C", "C", "C", "C", "Si", "Si", "Si", "Si", "Si", "C", "C", "C", "C", "C", "Si", "Si", "Si", "Si", "Si", "C", "C", "C", "C", "C", "Si", "Si", "Si", "Si", "Si", "Si", "Si", "Si", "Si", "Si", "Fe", "Fe", "Fe", "Fe", "Fe", "Fe", "Si", "Si", "Si", "Si", "Si", "Si", "Si", "Si", "Si", "Si", "Si", "Si", "Fe", "Fe", "Fe", "Fe", "Fe", "Fe", "Si", "Si", "Si", "Si", "Si", "Si"], "cartesian_positions_angstrom": [[-4.612, 0.876, -15.118], [-7.192, 0.876, -15.054], [-2.036, 0.877, -15.052], [-2.037, 3.547, -15.024], [-7.191, -1.782, -15.024], [-4.613, 3.549, -15.007], [-3.328, 2.171, -13.736], [-5.901, 2.17, -13.737], [-5.901, -0.408, -13.718], [-3.327, -0.407, -13.717], [-0.771, 2.213, -13.588], [-0.766, 4.877, -13.587], [-4.615, 0.905, -12.295], [-2.465, 3.532, -12.244], [-6.765, -1.799, -12.244], [-7.282, 0.873, -12.228], [-1.947, 0.873, -12.228], [-6.236, -1.788, -10.404], [-2.995, 3.539, -10.404], [-4.616, 0.902, -10.395], [-7.631, 0.882, -10.36], [-1.6, 0.882, -10.36], [-4.615, -0.902, -9.867], [-1.503, 4.444, -9.736], [-0.038, 1.78, -9.736], [-6.14, 1.784, -9.728], [-3.092, 1.783, -9.728], [-4.616, -0.898, -7.935], [-1.526, 4.439, -7.86], [-0.014, 1.774, -7.86], [-6.146, 1.782, -7.857], [-3.085, 1.781, -7.856], [-3.084, -0.006, -7.252], [-6.148, -0.006, -7.252], [-4.615, 2.674, -7.233], [-1.543, 2.664, -7.221], [-7.688, 2.664, -7.221], [-6.15, -0.004, -5.354], [-3.082, -0.004, -5.355], [-4.616, 2.669, -5.343], [-0.0, 0.0, -5.336], [-1.541, 2.664, -5.336], [0.002, 1.778, -4.716], [-4.615, -0.888, -4.716], [-6.152, 1.774, -4.718], [-1.541, 4.442, -4.716], [-3.079, 1.774, -4.718], [0.0, 1.776, -2.831], [-4.615, -0.888, -2.831], [-6.153, 1.776, -2.831], [-1.538, 4.441, -2.831], [-3.077, 1.776, -2.831], [-1.538, 0.888, -2.204], [-6.153, -1.776, -2.204], [0.0, 3.553, -2.204], [-3.077, 3.553, -2.204], [-4.615, 0.888, -2.204], [-1.538, 0.888, -0.317], [-6.153, -1.776, -0.317], [0.0, 3.553, -0.317], [-3.077, 3.553, -0.317], [-4.615, 0.888, -0.317], [-6.153, 0.0, 0.314], [-3.077, 0.0, 0.314], [-4.615, 2.664, 0.314], [0.0, 0.0, 0.314], [-1.538, 2.664, 0.314], [-6.153, 0.0, 2.206], [-3.077, 0.0, 2.206], [-4.615, 2.664, 2.206], [0.0, 0.0, 2.206], [-1.538, 2.664, 2.206], [-1.538, 0.888, 2.831], [-6.153, -1.776, 2.831], [0.0, 3.553, 2.831], [-3.077, 3.553, 2.831], [-4.615, 0.888, 2.831], [-1.54, 0.892, 4.722], [-6.152, -1.776, 4.721], [0.002, 3.556, 4.722], [-3.077, 3.552, 4.722], [-4.615, 0.885, 4.728], [0.002, 1.779, 5.34], [-4.614, -0.895, 5.352], [-6.15, 1.779, 5.35], [-1.539, 4.443, 5.34], [-3.08, 1.778, 5.35], [-1.543, 4.444, 7.229], [-7.688, -0.884, 7.228], [-4.615, -0.899, 7.251], [-3.081, 1.782, 7.25], [-6.15, 1.782, 7.25], [-0.009, 5.334, 7.851], [-1.531, 2.669, 7.851], [-6.148, 0.002, 7.856], [-3.082, 0.002, 7.857], [-4.615, 2.658, 7.906], [-6.138, 0.004, 9.743], [-3.095, 0.004, 9.744], [-0.034, 0.004, 9.746], [-1.508, 2.668, 9.746], [-4.617, 2.638, 9.868], [-7.646, -0.891, 10.369], [-1.587, 4.437, 10.369], [-6.23, 1.756, 10.417], [-3.003, 1.757, 10.418], [-4.616, -0.878, 10.421], [-1.993, 4.386, 12.711], [-7.225, -0.942, 12.711], [-6.882, 1.709, 12.747], [-2.332, 1.709, 12.748], [-4.61, -0.9, 12.783], [-0.766, 3.059, 14.108], [-0.765, 0.394, 14.109], [-3.323, 3.095, 14.24], [-5.899, 3.097, 14.241], [-5.902, 0.364, 14.259], [-3.319, 0.364, 14.26], [-4.609, 1.732, 15.52], [-7.183, 1.733, 15.536], [-2.035, 1.734, 15.536], [-2.032, 4.391, 15.553], [-7.188, -0.937, 15.554], [-4.608, -0.938, 15.614], [-4.614, -0.946, 17.926], [-7.184, -0.945, 17.899], [-2.047, 1.721, 17.89], [-4.614, 1.721, 17.886], [-7.181, 1.721, 17.89], [-2.044, 4.384, 17.898], [-5.899, 0.388, 19.306], [-0.768, 3.053, 19.308], [-3.328, 3.054, 19.309], [-5.899, 3.054, 19.309], [-0.768, 0.389, 19.308], [-3.328, 0.388, 19.306], [-4.613, -0.941, 20.727], [-7.179, -0.941, 20.724], [-2.043, 1.722, 20.711], [-4.613, 1.721, 20.68], [-7.182, 1.722, 20.711], [-2.047, 4.388, 20.724]]}, "structure_relaxed_in_r2scan": {"lattice_angstrom": [[0.0, 5.329, 0.0], [-7.692, -2.664, 0.0], [0.002, 0.851, 38.132]], "species": ["Si", "Si", "Si", "Si", "Si", "Si", "Fe", "Fe", "Fe", "Fe", "Fe", "Fe", "Si", "Si", "Si", "Si", "Si", "C", "C", "C", "C", "C", "Si", "Si", "Si", "Si", "Si", "C", "C", "C", "C", "C", "Si", "Si", "Si", "Si", "Si", "C", "C", "C", "C", "C", "Si", "Si", "Si", "Si", "Si", "C", "C", "C", "C", "C", "Si", "Si", "Si", "Si", "Si", "C", "C", "C", "C", "C", "Si", "Si", "Si", "Si", "Si", "C", "C", "C", "C", "C", "Si", "Si", "Si", "Si", "Si", "C", "C", "C", "C", "C", "Si", "Si", "Si", "Si", "Si", "C", "C", "C", "C", "C", "Si", "Si", "Si", "Si", "Si", "C", "C", "C", "C", "C", "Si", "Si", "Si", "Si", "Si", "Si", "Si", "Si", "Si", "Si", "Fe", "Fe", "Fe", "Fe", "Fe", "Fe", "Si", "Si", "Si", "Si", "Si", "Si", "Si", "Si", "Si", "Si", "Si", "Si", "Fe", "Fe", "Fe", "Fe", "Fe", "Fe", "Si", "Si", "Si", "Si", "Si", "Si"], "cartesian_positions_angstrom": [[-4.614, 0.874, -15.111], [-7.194, 0.87, -15.053], [-2.036, 0.869, -15.053], [-2.046, 3.539, -15.023], [-7.183, -1.788, -15.023], [-4.615, 3.538, -15.001], [-3.321, 2.155, -13.741], [-5.908, 2.157, -13.741], [-5.905, -0.408, -13.728], [-3.324, -0.41, -13.727], [-0.769, 2.202, -13.59], [-0.768, 4.867, -13.587], [-4.615, 0.906, -12.292], [-2.472, 3.524, -12.251], [-6.757, -1.801, -12.252], [-7.297, 0.867, -12.232], [-1.932, 0.87, -12.232], [-6.235, -1.783, -10.406], [-2.995, 3.546, -10.406], [-4.615, 0.912, -10.389], [-7.632, 0.888, -10.356], [-1.598, 0.888, -10.356], [-4.615, -0.892, -9.865], [-1.506, 4.448, -9.735], [-0.033, 1.784, -9.735], [-6.141, 1.787, -9.73], [-3.089, 1.787, -9.73], [-4.615, -0.899, -7.929], [-1.524, 4.442, -7.855], [-0.014, 1.777, -7.855], [-6.146, 1.785, -7.852], [-3.085, 1.785, -7.852], [-3.083, -0.002, -7.255], [-6.148, -0.002, -7.255], [-4.615, 2.674, -7.234], [-1.543, 2.667, -7.223], [-7.688, 2.667, -7.223], [-6.149, -0.002, -5.353], [-3.081, -0.002, -5.353], [-4.615, 2.67, -5.341], [0.0, 0.001, -5.336], [-1.539, 2.665, -5.336], [0.002, 1.778, -4.718], [-4.615, -0.887, -4.718], [-6.152, 1.776, -4.72], [-1.541, 4.442, -4.718], [-3.078, 1.776, -4.72], [0.0, 1.776, -2.831], [-4.615, -0.888, -2.831], [-6.153, 1.776, -2.831], [-1.538, 4.441, -2.831], [-3.077, 1.776, -2.831], [-1.538, 0.888, -2.204], [-6.153, -1.776, -2.204], [0.0, 3.553, -2.204], [-3.077, 3.553, -2.204], [-4.615, 0.888, -2.204], [-1.538, 0.888, -0.317], [-6.153, -1.776, -0.317], [0.0, 3.553, -0.317], [-3.077, 3.553, -0.317], [-4.615, 0.888, -0.317], [-6.153, 0.0, 0.314], [-3.077, 0.0, 0.314], [-4.615, 2.664, 0.314], [0.0, 0.0, 0.314], [-1.538, 2.664, 0.314], [-6.153, 0.0, 2.206], [-3.077, 0.0, 2.206], [-4.615, 2.664, 2.206], [0.0, 0.0, 2.206], [-1.538, 2.664, 2.206], [-1.538, 0.888, 2.831], [-6.153, -1.776, 2.831], [0.0, 3.553, 2.831], [-3.077, 3.553, 2.831], [-4.615, 0.888, 2.831], [-1.54, 0.891, 4.717], [-6.152, -1.777, 4.714], [0.002, 3.556, 4.717], [-3.077, 3.552, 4.714], [-4.615, 0.885, 4.724], [0.002, 1.778, 5.34], [-4.615, -0.897, 5.351], [-6.15, 1.781, 5.351], [-1.54, 4.442, 5.34], [-3.079, 1.781, 5.351], [-1.544, 4.443, 7.219], [-7.686, -0.886, 7.219], [-4.615, -0.902, 7.24], [-3.078, 1.783, 7.242], [-6.152, 1.783, 7.242], [-0.013, 5.332, 7.855], [-1.525, 2.668, 7.855], [-6.146, 0.003, 7.856], [-3.083, 0.003, 7.856], [-4.614, 2.654, 7.913], [-6.136, 0.002, 9.729], [-3.094, 0.002, 9.729], [-0.037, 0.001, 9.741], [-1.501, 2.666, 9.741], [-4.614, 2.637, 9.87], [-7.637, -0.895, 10.374], [-1.593, 4.435, 10.374], [-6.232, 1.753, 10.423], [-2.997, 1.754, 10.424], [-4.615, -0.876, 10.419], [-2.005, 4.388, 12.718], [-7.221, -0.942, 12.719], [-6.89, 1.714, 12.756], [-2.335, 1.707, 12.756], [-4.614, -0.896, 12.783], [-0.77, 3.052, 14.087], [-0.763, 0.387, 14.09], [-3.328, 3.094, 14.236], [-5.897, 3.096, 14.24], [-5.907, 0.353, 14.253], [-3.318, 0.35, 14.255], [-4.612, 1.722, 15.509], [-7.184, 1.727, 15.526], [-2.041, 1.726, 15.525], [-2.039, 4.381, 15.545], [-7.186, -0.946, 15.545], [-4.612, -0.938, 15.608], [-4.612, -0.942, 17.92], [-7.183, -0.942, 17.895], [-2.05, 1.723, 17.887], [-4.612, 1.724, 17.877], [-7.174, 1.724, 17.887], [-2.041, 4.388, 17.895], [-5.896, 0.39, 19.318], [-0.767, 3.056, 19.316], [-3.329, 3.057, 19.319], [-5.896, 3.056, 19.32], [-0.767, 0.391, 19.318], [-3.329, 0.391, 19.318], [-4.612, -0.94, 20.76], [-7.174, -0.94, 20.748], [-2.041, 1.724, 20.735], [-4.612, 1.723, 20.711], [-7.184, 1.723, 20.735], [-2.05, 4.388, 20.748]]}}, {"contact_face": "(001)", "contact_strains_percent": [3.0, -5.3], "area_angstrom2": 49.2, "formula": "C54Fe23Si95", "electron_barrier_eV": 0.4, "hole_barrier_eV": 2.51, "interface_energy_J_per_m2": 1.45, "rough_electron_barrier_at_the_opposite_face_eV": 0.93, "k_mesh": [4, 4, 1], "largest_force_eV_per_angstrom": 0.107, "relaxation_settled": true, "thickest_mixed_layer_angstrom": 0.0, "contact_atoms": 64, "contact_atoms_over_3.6_angstrom_from_the_semiconductors": 48, "structure_from_the_learned_potential": {"lattice_angstrom": [[-6.153, 0.0, 0.0], [1.538, -7.993, 0.0], [-0.809, 0.273, 38.375]], "species": ["Si", "Si", "Si", "Si", "Si", "Si", "Si", "Fe", "Fe", "Fe", "Fe", "Fe", "Fe", "Fe", "Si", "Si", "Si", "Si", "Si", "Si", "C", "C", "C", "C", "C", "C", "Si", "Si", "Si", "Si", "Si", "Si", "C", "C", "C", "C", "C", "C", "Si", "Si", "Si", "Si", "Si", "Si", "C", "C", "C", "C", "C", "C", "Si", "Si", "Si", "Si", "Si", "Si", "C", "C", "C", "C", "C", "C", "Si", "Si", "Si", "Si", "Si", "Si", "C", "C", "C", "C", "C", "C", "Si", "Si", "Si", "Si", "Si", "Si", "C", "C", "C", "C", "C", "C", "Si", "Si", "Si", "Si", "Si", "Si", "C", "C", "C", "C", "C", "C", "Si", "Si", "Si", "Si", "Si", "Si", "C", "C", "C", "C", "C", "C", "Si", "Si", "Si", "Si", "Si", "Si", "C", "C", "C", "C", "C", "C", "Si", "Si", "Si", "Si", "Si", "Si", "Fe", "Fe", "Si", "Si", "Si", "Si", "Si", "Si", "Si", "Fe", "Fe", "Fe", "Fe", "Fe", "Fe", "Fe", "Si", "Si", "Si", "Si", "Si", "Si", "Si", "Si", "Si", "Si", "Si", "Si", "Si", "Si", "Fe", "Fe", "Fe", "Fe", "Fe", "Fe", "Fe", "Si", "Si", "Si", "Si", "Si", "Si", "Si"], "cartesian_positions_angstrom": [[-4.479, -4.605, -15.089], [-3.206, -6.915, -15.086], [0.354, -2.331, -15.044], [-3.427, -1.2, -15.039], [-0.997, -0.083, -15.023], [-2.08, -3.45, -15.02], [-0.772, -5.764, -14.992], [1.137, -6.323, -13.745], [-2.679, -5.194, -13.727], [-0.166, -4.018, -13.714], [-1.369, -7.51, -13.701], [-5.282, -0.62, -13.662], [-3.958, -2.905, -13.65], [-1.534, -1.77, -13.565], [-3.106, -6.914, -12.292], [-4.596, -4.618, -12.28], [0.285, -7.632, -12.236], [-1.786, -3.89, -12.227], [0.238, -2.179, -12.227], [-3.286, -1.35, -12.227], [-3.076, -7.076, -10.404], [0.058, -7.18, -10.399], [-1.574, -4.361, -10.396], [-4.626, -4.479, -10.381], [-3.113, -1.71, -10.367], [0.047, -1.84, -10.361], [-1.515, -6.205, -9.854], [-3.122, -3.522, -9.754], [-4.606, -6.236, -9.742], [-1.522, -0.933, -9.74], [-4.631, -0.86, -9.731], [-0.001, -3.58, -9.725], [-1.524, -6.212, -7.93], [-3.092, -3.542, -7.873], [-4.614, -6.225, -7.866], [-1.531, -0.904, -7.863], [-4.624, -0.875, -7.857], [-0.002, -3.564, -7.853], [-3.069, -5.331, -7.255], [-1.535, -7.986, -7.25], [0.0, -5.338, -7.235], [-1.544, -2.673, -7.225], [-4.623, -2.659, -7.224], [1.534, -7.994, -7.219], [-3.073, -5.33, -5.357], [-4.618, -2.663, -5.34], [-0.002, -5.332, -5.346], [-1.542, -2.667, -5.34], [-3.076, 0.004, -5.354], [-0.003, -0.001, -5.336], [-4.614, -6.216, -4.719], [-0.002, -3.554, -4.716], [-1.538, -6.217, -4.718], [-3.078, -3.555, -4.717], [-4.614, -0.886, -4.717], [-1.542, -0.888, -4.716], [-4.615, -6.217, -2.831], [0.0, -3.553, -2.831], [-1.538, -6.217, -2.831], [-3.077, -3.553, -2.831], [-4.615, -0.888, -2.831], [-1.538, -0.888, -2.831], [0.0, -7.105, -2.204], [-1.538, -4.441, -2.204], [-3.077, -7.105, -2.204], [-4.615, -4.441, -2.204], [0.0, -1.776, -2.204], [-3.077, -1.776, -2.204], [0.0, -7.105, -0.317], [-1.538, -4.441, -0.317], [-3.077, -7.105, -0.317], [-4.615, -4.441, -0.317], [0.0, -1.776, -0.317], [-3.077, -1.776, -0.317], [-3.077, -5.329, 0.314], [-4.615, -2.664, 0.314], [0.0, -5.329, 0.314], [-1.538, -2.664, 0.314], [-3.077, 0.0, 0.314], [0.0, 0.0, 0.314], [-3.077, -5.329, 2.206], [-4.615, -2.664, 2.206], [0.0, -5.329, 2.206], [-1.538, -2.664, 2.206], [-3.077, 0.0, 2.206], [0.0, 0.0, 2.206], [0.0, -7.105, 2.831], [-1.538, -4.441, 2.831], [-3.077, -7.105, 2.831], [-4.615, -4.441, 2.831], [0.0, -1.776, 2.831], [-3.077, -1.776, 2.831], [-0.001, -7.102, 4.731], [-1.539, -4.44, 4.725], [-3.076, -7.101, 4.728], [-4.617, -4.441, 4.725], [0.001, -1.775, 4.728], [-3.076, -1.778, 4.724], [-4.615, -6.214, 5.348], [-0.002, -3.555, 5.342], [-1.539, -6.212, 5.352], [-3.078, -3.557, 5.339], [-4.611, -0.885, 5.336], [-1.54, -0.887, 5.34], [-4.605, -0.882, 7.234], [-3.083, -3.561, 7.238], [-1.541, -0.888, 7.243], [-0.003, -3.558, 7.245], [-4.612, -6.217, 7.255], [-1.54, -6.204, 7.261], [-4.616, -2.663, 7.829], [-6.15, -0.004, 7.834], [-1.55, -2.672, 7.847], [-1.531, -7.974, 7.864], [0.005, -5.334, 7.884], [-3.08, -5.326, 7.894], [-4.592, -2.646, 9.695], [-4.589, -7.98, 9.706], [-1.558, -2.676, 9.757], [-1.504, -7.938, 9.797], [0.014, -5.33, 9.815], [-3.079, -5.319, 9.835], [-4.556, -0.858, 10.291], [-1.532, -0.898, 10.325], [0.0, -3.54, 10.33], [-3.082, -3.535, 10.422], [-4.6, -6.241, 10.444], [-1.528, -6.151, 10.493], [-4.756, -2.589, 11.787], [-0.007, -0.265, 11.799], [-1.575, -5.551, 12.889], [-2.902, -3.178, 12.986], [-4.049, -6.52, 13.019], [0.816, -4.346, 13.036], [-0.502, -2.082, 13.041], [-4.21, -0.817, 13.041], [-0.262, -7.809, 13.088], [-1.063, -3.787, 14.399], [-3.422, -4.912, 14.442], [-4.762, -2.624, 14.452], [-2.101, -7.175, 14.466], [-6.086, -0.312, 14.466], [0.267, -6.026, 14.472], [-2.348, -1.495, 14.549], [-0.48, -2.062, 15.824], [-5.314, -4.32, 15.832], [-3.994, -6.61, 15.845], [-4.222, -0.905, 15.843], [-1.579, -5.464, 15.857], [-0.249, -7.748, 15.854], [-2.92, -3.211, 15.855], [-4.217, -0.91, 18.18], [-0.257, -7.764, 18.187], [-3.993, -6.619, 18.185], [-2.9, -3.205, 18.188], [-0.479, -2.066, 18.173], [-1.578, -5.481, 18.192], [-5.315, -4.343, 18.181], [-2.347, -1.486, 19.577], [-6.084, -0.346, 19.574], [-2.126, -7.195, 19.595], [-1.029, -3.769, 19.595], [-4.763, -2.625, 19.574], [0.288, -6.054, 19.586], [-3.442, -4.909, 19.59], [-4.216, -0.92, 20.986], [-0.266, -7.772, 20.996], [-4.0, -6.63, 20.97], [-2.893, -3.188, 20.998], [-0.479, -2.048, 20.984], [-1.58, -5.48, 21.014], [-5.31, -4.33, 20.969]]}, "structure_relaxed_in_r2scan": {"lattice_angstrom": [[-6.153, 0.0, 0.0], [1.538, -7.993, 0.0], [-0.825, 0.271, 38.406]], "species": ["Si", "Si", "Si", "Si", "Si", "Si", "Si", "Fe", "Fe", "Fe", "Fe", "Fe", "Fe", "Fe", "Si", "Si", "Si", "Si", "Si", "Si", "C", "C", "C", "C", "C", "C", "Si", "Si", "Si", "Si", "Si", "Si", "C", "C", "C", "C", "C", "C", "Si", "Si", "Si", "Si", "Si", "Si", "C", "C", "C", "C", "C", "C", "Si", "Si", "Si", "Si", "Si", "Si", "C", "C", "C", "C", "C", "C", "Si", "Si", "Si", "Si", "Si", "Si", "C", "C", "C", "C", "C", "C", "Si", "Si", "Si", "Si", "Si", "Si", "C", "C", "C", "C", "C", "C", "Si", "Si", "Si", "Si", "Si", "Si", "C", "C", "C", "C", "C", "C", "Si", "Si", "Si", "Si", "Si", "Si", "C", "C", "C", "C", "C", "C", "Si", "Si", "Si", "Si", "Si", "Si", "C", "C", "C", "C", "C", "C", "Si", "Si", "Si", "Si", "Si", "Si", "Fe", "Fe", "Si", "Si", "Si", "Si", "Si", "Si", "Si", "Fe", "Fe", "Fe", "Fe", "Fe", "Fe", "Fe", "Si", "Si", "Si", "Si", "Si", "Si", "Si", "Si", "Si", "Si", "Si", "Si", "Si", "Si", "Fe", "Fe", "Fe", "Fe", "Fe", "Fe", "Fe", "Si", "Si", "Si", "Si", "Si", "Si", "Si"], "cartesian_positions_angstrom": [[-4.472, -4.608, -15.087], [-3.191, -6.92, -15.091], [0.355, -2.328, -15.053], [-3.399, -1.21, -15.05], [-0.994, -0.08, -15.032], [-2.056, -3.452, -15.03], [-0.757, -5.763, -15.007], [1.165, -6.336, -13.749], [-2.674, -5.191, -13.75], [-0.156, -4.016, -13.74], [-1.355, -7.509, -13.735], [-5.25, -0.632, -13.681], [-3.946, -2.909, -13.662], [-1.522, -1.764, -13.564], [-3.095, -6.923, -12.305], [-4.606, -4.613, -12.289], [0.274, -7.623, -12.243], [-1.778, -3.891, -12.244], [0.234, -2.168, -12.236], [-3.277, -1.357, -12.239], [-3.082, -7.079, -10.405], [0.05, -7.178, -10.402], [-1.581, -4.361, -10.403], [-4.633, -4.48, -10.383], [-3.119, -1.712, -10.367], [0.046, -1.838, -10.361], [-1.524, -6.203, -9.856], [-3.128, -3.523, -9.759], [-4.609, -6.235, -9.751], [-1.526, -0.93, -9.745], [-4.632, -0.859, -9.733], [-0.004, -3.578, -9.732], [-1.524, -6.21, -7.926], [-3.094, -3.54, -7.872], [-4.616, -6.225, -7.865], [-1.531, -0.904, -7.861], [-4.626, -0.875, -7.854], [-0.003, -3.565, -7.852], [-3.072, -5.329, -7.262], [-1.535, -7.985, -7.257], [0.001, -5.335, -7.24], [-1.544, -2.672, -7.231], [-4.625, -2.658, -7.23], [1.534, -7.992, -7.224], [-3.073, -5.328, -5.358], [-4.618, -2.66, -5.339], [-0.002, -5.33, -5.345], [-1.542, -2.664, -5.34], [-3.076, 0.007, -5.355], [-0.003, 0.002, -5.336], [-4.614, -6.216, -4.721], [-0.002, -3.553, -4.719], [-1.538, -6.216, -4.721], [-3.078, -3.554, -4.72], [-4.615, -0.885, -4.72], [-1.542, -0.886, -4.72], [-4.615, -6.217, -2.831], [0.0, -3.553, -2.831], [-1.538, -6.217, -2.831], [-3.077, -3.553, -2.831], [-4.615, -0.888, -2.831], [-1.538, -0.888, -2.831], [0.0, -7.105, -2.204], [-1.538, -4.441, -2.204], [-3.077, -7.105, -2.204], [-4.615, -4.441, -2.204], [0.0, -1.776, -2.204], [-3.077, -1.776, -2.204], [0.0, -7.105, -0.317], [-1.538, -4.441, -0.317], [-3.077, -7.105, -0.317], [-4.615, -4.441, -0.317], [0.0, -1.776, -0.317], [-3.077, -1.776, -0.317], [-3.077, -5.329, 0.314], [-4.615, -2.664, 0.314], [0.0, -5.329, 0.314], [-1.538, -2.664, 0.314], [-3.077, 0.0, 0.314], [0.0, 0.0, 0.314], [-3.077, -5.329, 2.206], [-4.615, -2.664, 2.206], [0.0, -5.329, 2.206], [-1.538, -2.664, 2.206], [-3.077, 0.0, 2.206], [0.0, 0.0, 2.206], [0.0, -7.105, 2.831], [-1.538, -4.441, 2.831], [-3.077, -7.105, 2.831], [-4.615, -4.441, 2.831], [0.0, -1.776, 2.831], [-3.077, -1.776, 2.831], [-0.0, -7.1, 4.727], [-1.538, -4.436, 4.721], [-3.076, -7.099, 4.724], [-4.616, -4.438, 4.722], [0.0, -1.772, 4.725], [-3.077, -1.773, 4.722], [-4.614, -6.21, 5.351], [-0.0, -3.55, 5.346], [-1.539, -6.207, 5.351], [-3.078, -3.55, 5.343], [-4.613, -0.88, 5.344], [-1.54, -0.882, 5.345], [-4.61, -0.876, 7.235], [-3.079, -3.551, 7.233], [-1.542, -0.878, 7.241], [0.002, -3.549, 7.24], [-4.612, -6.21, 7.249], [-1.541, -6.198, 7.248], [-4.61, -2.654, 7.847], [-6.153, 0.006, 7.861], [-1.544, -2.661, 7.854], [-1.537, -7.963, 7.871], [0.004, -5.326, 7.884], [-3.08, -5.317, 7.896], [-4.587, -2.638, 9.71], [-4.605, -7.967, 9.728], [-1.542, -2.66, 9.753], [-1.521, -7.924, 9.792], [0.015, -5.317, 9.795], [-3.078, -5.305, 9.814], [-4.566, -0.848, 10.314], [-1.557, -0.884, 10.347], [0.01, -3.536, 10.348], [-3.064, -3.529, 10.419], [-4.602, -6.213, 10.47], [-1.528, -6.132, 10.497], [-4.702, -2.611, 11.789], [-0.033, -0.256, 11.803], [-1.578, -5.57, 12.915], [-2.884, -3.201, 13.001], [-4.07, -6.515, 12.998], [0.818, -4.386, 12.99], [-0.49, -2.077, 13.024], [-4.231, -0.855, 13.044], [-0.273, -7.828, 13.093], [-1.066, -3.795, 14.356], [-3.421, -4.944, 14.447], [-4.776, -2.658, 14.444], [-2.091, -7.218, 14.442], [-6.083, -0.329, 14.463], [0.272, -6.037, 14.485], [-2.346, -1.517, 14.565], [-0.479, -2.086, 15.824], [-5.307, -4.344, 15.841], [-3.992, -6.635, 15.848], [-4.223, -0.93, 15.841], [-1.577, -5.487, 15.844], [-0.257, -7.766, 15.861], [-2.91, -3.239, 15.855], [-4.221, -0.919, 18.184], [-0.259, -7.775, 18.193], [-3.99, -6.63, 18.189], [-2.903, -3.214, 18.192], [-0.482, -2.078, 18.177], [-1.579, -5.489, 18.192], [-5.318, -4.351, 18.187], [-2.35, -1.498, 19.575], [-6.086, -0.358, 19.575], [-2.131, -7.204, 19.602], [-1.027, -3.782, 19.606], [-4.768, -2.635, 19.579], [0.288, -6.066, 19.586], [-3.447, -4.918, 19.592], [-4.216, -0.933, 21.006], [-0.268, -7.782, 21.015], [-4.004, -6.642, 20.99], [-2.892, -3.203, 21.018], [-0.481, -2.057, 21.004], [-1.581, -5.493, 21.033], [-5.31, -4.344, 20.992]]}}], "notes_on_the_results": {"notes": ["the search could add or remove atoms at the chemical potentials given, as if from a reservoir, and the interface energy includes what that gained; had the two crystals been their only source, with pure elements left over, the same cells would give 1.46 J/m², or less if those elements reacted in turn"]}, "run_times": ["structure search with the learned potential PET-MAD, 4 runs (103 to 185 atoms): 632 to 1,147 s each on 16 vCPUs (AMD EPYC).", "r²SCAN relaxation in our DFT code, 3 runs (142 to 185 atoms): 123 to 409 s each on 16 vCPUs (AMD EPYC, Intel Xeon).", "r²SCAN single point in our DFT code (185 atoms): 1,141 s on 16 vCPUs (AMD EPYC).", "r²SCAN single point in our DFT code, 2 runs (142 to 172 atoms): 97 to 113 s each on 16 vCPUs (AMD EPYC)."]}